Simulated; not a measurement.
{"formula": "CuSn", "space_group": "P6_3/mmc", "property": "phonon spectrum", "method": {"name": "harmonic phonons by finite displacements in r²SCAN", "program": "The DFT code for the forces and phonopy 4.13 for the interpolation, with our own scripts for the force constants and sums", "known_error": "In our tests on crystals that r²SCAN makes metals without moments, the entropy at 298 K was typically 2% from the measured one and at worst 13% too low (13 crystals), the highest optical frequency at Γ, without any longitudinal shift, typically 4% and at worst 14% (14), and the zone's boundary wasn't tested."}, "notes": ["The force constants are from frozen waves at 4 distinct wavevectors, on a superlattice that is at least 8 Å across.", "The electrons are smeared by 0.15 eV, which weakens any anomaly that comes from the Fermi surface.", "On a superlattice under 10 Å across the displacements may be off by 5% or more, since it has few of the long waves on which they rest.", "The sums over the modes are given whether or not the crystal survives to each temperature, and leave out anharmonicity, thermal expansion and the electrons' part.", "The k-points can move a metal's low modes far: in our tests a denser mesh raised one by half in one metal, and made a large imaginary one real in another.", "An instability that the Fermi surface causes between the calculated wavevectors could be missed, as could a weak one to a uniform strain.", "The Debye temperature is that of a Debye spectrum with the same mean frequency, and can lie far from the usual one, which rests on the sound waves.", "The dispersion's lines are in the reciprocal axes of the conventional cell, and run from Γ up to the wave that doubles the primitive cell. A point with * is interpolated, which is least sure for the lowest branches, and can make a real mode imaginary. On a superlattice under 10 Å across, a low mode with * can be off by half or more, as one was in our test of HfVGe.", "The values leave out spin–orbit coupling.", "The remaining notes are on the crystal's structure and ground state.", "r²SCAN puts grey tin, the reference for Sn, about 0.1 eV per atom too far below white tin, the metal (against the real difference in Mehl et al., arXiv:2010.07168). So a metal's formation energy can be about 0.1 eV too high for each Sn atom, as our fit to measured intermetallics also finds, with a wide scatter. That changes its energy above the hull only where elemental Sn is a competing phase."], "structure": {"cell": {"a": 4.135, "c": 5.021}, "sites": [["Cu", "2a", 0, 0, 0], ["Sn", "2c", "1/3", "2/3", 0.25]], "relaxed_in": "r²SCAN", "starting_structure": "a calculated one from the Materials Project"}, "values": {"has_imaginary_modes": false, "highest_frequency_cm-1": 238, "optical_frequencies_at_gamma_cm-1": [108, 111, 111, 128, 128, 132, 183, 183, 228], "frequencies_at_zone_boundary_cm-1": {"M": [36, 77, 94, 108, 109, 119, 137, 139, 163, 170, 187, 237], "A": [69, 69, 69, 69, 105, 105, 165, 165, 165, 165, 180, 180], "L": [71, 71, 75, 75, 110, 110, 165, 165, 168, 168, 190, 190]}, "dispersion_cm-1": {"(ζ, 0, 0)": {"ζ = 0": [0, 0, 0, 108, 111, 111, 128, 128, 132, 183, 183, 228], "ζ = 1/8*": [14, 28, 44, 100, 111, 112, 130, 131, 139, 183, 184, 230], "ζ = 1/4*": [26, 54, 83, 91, 110, 114, 129, 133, 154, 179, 185, 233], "ζ = 3/8*": [34, 73, 90, 105, 109, 124, 125, 136, 166, 171, 186, 236], "ζ = 1/2": [36, 77, 94, 108, 109, 119, 137, 139, 163, 170, 187, 237]}, "(ζ, ζ, 0)": {"ζ = 0": [0, 0, 0, 108, 111, 111, 128, 128, 132, 183, 183, 228], "ζ = 1/6*": [42, 61, 84, 89, 110, 117, 125, 140, 156, 178, 185, 234], "ζ = 1/4*": [66, 80, 84, 94, 106, 121, 132, 148, 163, 173, 184, 237], "ζ = 1/3*": [84, 84, 88, 88, 104, 120, 133, 158, 158, 179, 179, 238], "ζ = 1/2": [36, 77, 94, 108, 109, 119, 137, 139, 163, 170, 187, 237]}, "(0, 0, ζ)": {"ζ = 0": [0, 0, 0, 108, 111, 111, 128, 128, 132, 183, 183, 228], "ζ = 1/8*": [19, 19, 37, 105, 105, 108, 134, 134, 135, 182, 182, 225], "ζ = 1/4*": [37, 37, 69, 94, 94, 110, 145, 145, 145, 179, 179, 215], "ζ = 3/8*": [54, 54, 82, 82, 92, 110, 156, 156, 160, 173, 173, 199], "ζ = 1/2": [69, 69, 69, 69, 105, 105, 165, 165, 165, 165, 180, 180]}}, "density_of_states": {"bin_width_cm-1": 20, "percent_of_modes": [0, 2, 5, 13, 12, 17, 5, 14, 17, 8, 3, 4]}, "mean_frequency_cm-1": 129, "mean_frequency_by_element_cm-1": {"Cu": 150, "Sn": 107}, "debye_temperature_of_the_mean_frequency_K": 247, "widest_gap_cm-1": 0, "zero_point_energy_meV_per_atom": 23.9, "vibrational_free_energy_meV_per_atom": {"50 K": 23, "100 K": 18, "200 K": -7, "298 K": -42, "600 K": -196, "1000 K": -459}, "vibrational_entropy_J_per_K_mol_atoms": {"50 K": 5.3, "100 K": 15.4, "200 K": 30.1, "298 K": 39.5, "600 K": 56.6, "1000 K": 69.3}, "isochoric_heat_capacity_J_per_K_mol_atoms": {"50 K": 10.1, "100 K": 18.6, "200 K": 23.0, "298 K": 24.1, "600 K": 24.7, "1000 K": 24.9}, "isochoric_specific_heat_at_298_K_J_per_g_K": 0.264, "mean_on_site_force_constant_N_per_m": {"Cu": 93, "Sn": 91}, "rms_displacement_along_one_axis_at_298_K_Å": {"Cu": 0.101, "Sn": 0.098}, "rms_displacement_along_one_axis_at_0_K_Å": {"Cu": 0.046, "Sn": 0.04}, "rms_displacement_by_axis_at_298_K_Å": {"Cu": {"c": 0.081, "perpendicular to c": 0.11}, "Sn": {"c": 0.097, "perpendicular to c": 0.099}}}, "ground_state": {"method": "r²SCAN", "program": "dft", "energy_above_hull_meV_per_atom": 11, "magnetic_order": "none"}, "notes_on_the_results": {"notes": ["The zone's boundary is listed only where a wave doubles the cell. The softest mode there has 62% of its kinetic energy on Sn and 38% on Cu, and moves the atoms mostly perpendicular to c.", "The spectrum has no gap wider than 6 cm⁻¹."]}, "run_times": {"this_property": ["r²SCAN single point (4 atoms, 2,304 k-points): 15 s on 4 vCPUs (Intel Xeon).", "r²SCAN single point, 10 runs: from 21 s (4 atoms, 2,304 k-points) to 85 s (8 atoms, 1,152 k-points) on 16 vCPUs, summing to 7.7 min.", "phonopy, phonon spectrum and thermal properties from given force constants (4 atoms): 2 s on 4 vCPUs (Intel Xeon).", "phonopy, phonon density of states from given force constants (4 atoms): 1 s on 4 vCPUs (Intel Xeon).", "phonopy, phonon dispersion from given force constants (4 atoms): 1 s on 4 vCPUs (Intel Xeon).", "Together these used 2.1 vCPU-hours."]}}